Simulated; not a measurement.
{"formula": "Ba", "space_group": "Im-3m", "property": "sound speeds, the Debye temperature, and rough estimates of the thermal conductivity", "method": {"name": "Christoffel's equation for sound, starting from the crystal as relaxed in PBE", "program": "dft", "run_in": "PBE", "by_quantity": ["Debye temperature, longitudinal speed of sound, transverse speed of sound: PBE, from the elastic constants"], "in_general": "The elastic constants, from strained cells in the ground state's own method, give the speeds and the Debye temperature. Cahill's model gives the conductivity of a glass, and Slack's formula a rough one for the crystal, with no scattering calculated and the anharmonicity guessed from Poisson's ratio. In our test on 51 measured crystals, with r²SCAN's elastic constants, Slack's was typically off by a factor of 2.6, either way. The ground state's own program gives the stresses. Our own scripts fit the elastic constants to them, and apply the published formulas."}, "values": {"longitudinal_sound_speed_of_a_polycrystal_in_km/s": 2.13, "shear_sound_speed_of_a_polycrystal_in_km/s": 1.25, "Debye_mean_of_the_sound_speeds_in_km/s": 1.32, "highest_sound_speed_in_any_direction_in_km/s": 2.5, "lowest_sound_speed_in_any_direction_in_km/s": 0.79, "acoustic_impedance_of_a_polycrystal_in_MRayl": 7.7, "Debye_temperature_from_the_elastic_constants_in_K": 99, "least_lattice_thermal_conductivity_at_300_K_by_Cahill's_model_in_W/(m_K)": 0.16, "lattice_thermal_conductivity_at_300_K_by_Slack's_formula_in_W/(m_K)": null}, "structure": {"cell": {"a": 5.019}, "sites": [["Ba", "2a", 0, 0, 0]], "relaxed_in": "PBE", "starting_structure": "a measured one from the Crystallography Open Database"}, "notes_on_the_results": {"notes": ["Sound, from the elastic constants by the DFT code's PBE: in a polycrystal 2.13 km/s lengthwise and 1.25 in shear, from a bulk modulus of 8.8 GPa, a shear modulus of 5.6 GPa and a density of 3.61 g/cm³. Its acoustic impedance is 7.7 MRayl.", "The three waves' speeds in km/s are 1.81, 1.69 and 1.69 along a. Over all directions they range from 0.79 to 2.50.", "Debye temperature: 99 K, from a mean speed of 1.32 km/s, which is over the single crystal's directions and weights the slowest waves most.", "Cahill's model gives 0.16 W/(m K) at 300 K for the conductivity that its lattice would have as a glass, which is roughly the least that it could have.", "In PBE it is a metal, whose electrons carry and scatter heat, so Slack's estimate is left out."]}, "run_times": {"this_calculation": ["PBE relaxation in a fixed cell for the elastic constants, 2 runs (1 atom, 19×19×19 k-mesh, 1 step): 7 s each on 4 vCPUs (AMD EPYC)."]}}